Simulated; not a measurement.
{"formula": "CaCuGe2O6", "space_group": "C2/c", "property": "electric field gradients and quadrupole couplings", "method": {"name": "r²SCAN", "program": "dft", "known_error": "In our tests on 74 crystals, none a known magnet or with a U, 83 quadrupole couplings lay typically 10% from the measured ones, but small ones can be far off, and in four salts with nearly degenerate d orbitals Fe's Mössbauer splittings were mostly 1.6 to 3 times too large."}, "notes": ["The gradients are for atoms at rest. Vzz is the tensor's principal value of largest size. A coupling is the size of eQVzz/h, for the isotope's tabulated quadrupole moment Q (Stone, IAEA, INDC(NDS)-0833, 2021). A site's number counts its element's sites in the structure's order.", "The gradients are those of the magnetic state, whose order, uneven filling of the orbitals or slight distortion can give a site a gradient or an asymmetry that the structure's symmetry forbids. Where it makes a site's atoms differ, the largest is given. An NQR line leaves out the hyperfine field of that order, which would split it.", "The remaining notes are on the crystal's structure and ground state.", "A real form can lie above another if it is made at high pressure or temperature. DFT can also misrank two forms, as r²SCAN puts rutile above anatase, and hcp Co above bcc.", "r²SCAN can choose the wrong magnetic order, or give one to a crystal that really has none."], "caution": "Some of these results are doubtful; see the notes after them.", "structure": {"cell": {"a": 10.281, "b": 9.068, "c": 5.373, "beta": 107.49}, "sites": [["Ca", "4e", 0, 0.197, 0.25], ["Cu", "4e", 0, 0.5955, 0.25], ["Ge", "8f", 0.2181, 0.0988, 0.7879], ["O", "8f", 0.105, 0.4055, 0.1171], ["O", "8f", 0.1422, 0.2623, 0.6626], ["O", "8f", 0.1428, 0.028, 0.0226]], "relaxed_in": "r²SCAN", "starting_structure": "a measured one from the Crystallography Open Database"}, "values": {"sites": {"Ca": {"Vzz_1e21_V_per_m2": -3.35, "asymmetry": 0.95, "isotope": "43Ca", "quadrupole_coupling_size_MHz": 3.31, "highest_NQR_line_MHz": 0.64}, "Cu": {"Vzz_1e21_V_per_m2": 22.4, "asymmetry": 0.06, "Vzz_axis": "towards a neighbouring O", "isotope": "63Cu", "quadrupole_coupling_size_MHz": 119, "highest_NQR_line_MHz": 59.5}, "Ge": {"Vzz_1e21_V_per_m2": -10.0, "asymmetry": 0.86, "isotope": "73Ge", "quadrupole_coupling_size_MHz": 47.5, "highest_NQR_line_MHz": 7.42}, "O1": {"Vzz_1e21_V_per_m2": 9.25, "asymmetry": 0.56, "isotope": "17O", "quadrupole_coupling_size_MHz": 5.73, "highest_NQR_line_MHz": 1.63}, "O2": {"Vzz_1e21_V_per_m2": 10.3, "asymmetry": 0.24, "isotope": "17O", "quadrupole_coupling_size_MHz": 6.38, "highest_NQR_line_MHz": 1.89}, "O3": {"Vzz_1e21_V_per_m2": 9.71, "asymmetry": 0.68, "isotope": "17O", "quadrupole_coupling_size_MHz": 6.01, "highest_NQR_line_MHz": 1.68}}}, "ground_state": {"method": "r²SCAN", "program": "dft", "energy_above_hull_meV_per_atom": 49, "magnetic_order": "antiferromagnetic"}, "notes_on_the_results": {"notes": ["By Löwdin's projections, Cu's d orbitals hold 9.25 electrons, and dxy + dx²−y² − (dxz + dyz)/2 − dz² is +0.69, with z along the axis of Vzz. These counts move charge from anions to cations, so they compare only between sites with like neighbours, and to about 0.03 electron. A positive imbalance makes Vzz more positive, but uneven p orbitals, which aren't counted, often outweigh it.", "Where the asymmetry is near 1, Vzz's sign and axis say little.", "The remaining notes are on the crystal's structure and ground state.", "Another structure of this formula, a measured one (COD 2100248) in space group P2_1/c, lies 12 meV per atom below the crystal.", "Without a U, the gap in r²SCAN of a compound with moments on an open d shell can be several times too narrow."]}, "run_times": {"this_property": ["r²SCAN single point with electric field gradients (20 atoms, 168 k-points, spin-polarised): 48 s on 16 vCPUs (AMD EPYC).", "r²SCAN single point (20 atoms, 168 k-points, spin-polarised): 56 s on 16 vCPUs (AMD EPYC).", "Together these used 28 vCPU-minutes."]}}